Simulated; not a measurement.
{"formula": "Mn2PaO6", "space_group": "I4/mmm", "property": "altermagnetism and spin splitting", "method": {"name": "r²SCAN+U (U = 1.7 eV on Mn)", "program": "dft", "known_error": "Its classing of a given order agreed with a second analysis for all 137 antiferromagnets in our tests, so it is as sure as the calculated order and structure."}, "notes": ["In the calculated order, spins are opposed in all of the Mn–Mn pairs at 2.81 Å and in none at 3.97 Å. The real crystal's pattern can be another.", "The values leave out spin–orbit coupling.", "The remaining notes are on the crystal's structure and ground state.", "Few compounds of Pa have been made, so a missing competing phase is likelier than usual.", "r²SCAN+U can choose the wrong magnetic order, or give one to a crystal that really has none."], "caution": "The crystal's structure or ground state is in some doubt; see the notes after the results.", "structure": {"cell": {"a": 3.974, "c": 12.202}, "sites": [["Mn", "4d", 0, 0.5, 0.25], ["Pa", "2a", 0, 0, 0], ["O", "4e", 0, 0, 0.2418], ["O", "8g", 0, 0.5, 0.0983]], "relaxed_in": "r²SCAN+U (U = 1.7 eV on Mn)", "starting_structure": "a calculated one from the Alexandria database"}, "values": {"is_altermagnet": false, "largest_spin_moment_within_a_sphere_μB": 2.96}, "ground_state": {"method": "r²SCAN+U", "program": "dft", "energy_above_hull_meV_per_atom": 107, "magnetic_order": "antiferromagnetic"}, "notes_on_the_results": {"notes": ["It isn't an altermagnet, since an inversion takes one spin's atoms to the other's, which makes the two spins' bands the same at every k-point. None of the orders that were searched is one.", "The remaining notes are on the crystal's structure and ground state.", "The Mn ions lie on a symmetry axis and, by a rough count from the net moment, may have their d level partly filled, and no run started from a Jahn–Teller distortion that alternates from ion to ion. So r²SCAN+U could have missed a gap that needs such a distortion, or an order of the orbitals or charges.", "The crystal comes out as a metal with its U, which suits insulators: a U favours moments, and an order of charges or orbitals that would open a gap can be missed."]}}